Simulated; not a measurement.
{"formula": "Mn2Al4Si5O18", "space_group": "Cccm", "property": "magnetic ordering temperature, exchange couplings and magnons", "method": {"name": "r²SCAN+U (U = 1.7 eV on Mn) fit to collinear orders' energies, with a classical Monte Carlo", "program": "The DFT code and UppASD 6.0.2", "known_error": "On oxides and fluorides with a U it was mostly too low, and came within a quarter of the measured ordering temperature for 7 of 9 in our first test but only 1 of 11 in a second, where it gave 0.1 to 2 times the measured one, and it was far too high for a ferromagnetic iodide."}, "notes": ["These values belong to the calculated collinear order, which may well not be the real one, and another order would have others.", "The couplings are from the energies of collinear orders, with the relaxed crystal held. 13 runs were made, in cells of up to 116 atoms. The k-meshes have 8 to 16 points.", "The magnons are from linear spin-wave theory without anisotropy.", "The Curie–Weiss temperature is much rougher than an ordering temperature, and can have the wrong sign where couplings compete.", "A coupling's neighbours are the number of such pairs that an atom of its first site has, on average.", "With the same couplings, quantum spins S would have mean-field and Curie–Weiss temperatures (S + 1)/S times as large as these classical ones.", "With a U the couplings and magnons may still be too strong. Classical spins order too low, which can hide that in the temperature.", "The remaining notes are on the crystal's structure and ground state.", "In our tests on oxides of divalent Mn or Ni, the gap in r²SCAN with a U was mostly too narrow, by up to 1.8 eV.", "r²SCAN+U can choose the wrong magnetic order, or give one to a crystal that really has none."], "caution": "The crystal's structure or ground state is in some doubt; see the notes after the results.", "structure": {"cell": {"a": 9.895, "b": 17.45, "c": 9.308}, "sites": [["Mn", "8h", 0, 0.1628, 0.25], ["Al", "8k", 0.25, 0.25, 0.25], ["Al", "8l", 0.1941, 0.9523, 0], ["Si", "4a", 0, 0, 0.25], ["Si", "8l", 0.0815, 0.6884, 0], ["Si", "8l", 0.2314, 0.365, 0], ["O", "8l", 0.0744, 0.3385, 0], ["O", "8l", 0.1864, 0.6192, 0], ["O", "8l", 0.2482, 0.455, 0], ["O", "16m", 0.0862, 0.0594, 0.3491], ["O", "16m", 0.106, 0.2574, 0.3586], ["O", "16m", 0.1973, 0.1736, 0.1417]], "relaxed_in": "r²SCAN+U (U = 1.7 eV on Mn)", "starting_structure": "a measured one from the Crystallography Open Database"}, "values": {"neel_temperature_K": 1.5, "mean_field_temperature_K": 3.7, "curie_weiss_temperature_K": -2.8, "model_keeps_the_order": true, "magnon_bandwidth_meV": 0.43, "fastest_magnon_speed_km_per_s": 0.24, "slowest_magnon_speed_km_per_s": 0.06, "mean_spins_with_what_they_induce_μB": {"Mn": 5.0}, "chief_couplings": [{"pair": "Mn–Mn", "distance_Å": 4.65, "neighbours": 2, "spins": "opposed", "J_meV": -0.41}, {"pair": "Mn–Mn", "distance_Å": 5.68, "neighbours": 1, "spins": "parallel", "J_meV": 0.08}, {"pair": "Mn–Mn", "distance_Å": 5.81, "neighbours": 2, "spins": "parallel", "J_meV": 0.02}, {"pair": "Mn–Mn", "distance_Å": 7.34, "neighbours": 2, "spins": "opposed", "J_meV": 0.0}, {"pair": "Mn–Mn", "distance_Å": 7.44, "neighbours": 2, "spins": "opposed", "J_meV": 0.0}]}, "ground_state": {"method": "r²SCAN+U", "program": "dft", "energy_above_hull_meV_per_atom": 11, "magnetic_order": "antiferromagnetic", "kind_of_order_is_decided_in_this_method": false}, "notes_on_the_results": {"notes": ["They are fitted to E = −Σ J e·e over pairs of unit vectors, so a positive J favours parallel spins. There are 7 couplings, out to 9.3 Å, which take in those of longer bonds. Of the couplings, 2 are too small to tell from none, and taken as none. The fit misses the energies by 0.00 meV per spin, where those energies span 0.95 meV per spin.", "All of one atom's couplings add up to: Mn +0.96 meV. In such a sum each counts as positive where it favours this order. In the model, parallel spins lie 0.84 meV per spin above this order, with the structure held.", "In the model this order is stable against every small turn, so no spiral, canting or other order lies lower.", "The remaining notes are on the crystal's structure and ground state.", "Its volume ends 5% larger than in the measured structure from which it began, which is beyond the usual error.", "The magnetic order is undecided, since the lowest states are too close to rank with confidence.", "The gap depends on the order: in r²SCAN+U and on the same k-points, another state, with a net moment of 5.0 μB per formula unit, has a gap that is 0.11 eV narrower."]}, "run_times": {"this_property": ["r²SCAN+U single point, 13 runs (spin-polarised): from 19 s (58 atoms, 16 k-points) to 57 s (116 atoms, 12 k-points) on 16 vCPUs (AMD EPYC), summing to 7.7 min.", "UppASD, classical Heisenberg Monte Carlo temperature scan with the model's ground state and spin waves (4 spins and 18 couplings per cell, supercells of some thousands of spins): 15 s on 16 vCPUs (Intel Xeon).", "Together these used 2.1 vCPU-hours."]}}